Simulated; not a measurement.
{"formula": "CsAcMnSe3", "space_group": "Cmcm", "property": "magnetocrystalline anisotropy and orbital moments", "method": {"name": "r²SCAN with spin–orbit coupling, in the projected form, by second variation", "program": "dft", "known_error": "On insulators with first-row d³ or high-spin d⁵ ions in our tests, it missed the measured anisotropy by up to 0.35 meV per magnetic atom. On eight of those in the DFT code, second variation missed by up to 0.13 meV, which was half of that crystal's measured value, and gave the wrong sign for one with a tiny anisotropy. r²SCAN has no unique form for spins that can tilt. On 60 random magnets with small cells, in the DFT code but with older PAW data and coarser k-meshes, the spin–orbit part in its multicollinear form, which we trust less, differed from the projected form's by a median of 21%, and had the other sign for 6. In the projected form, second variation came within 10% of self-consistent runs for 56 of the 58 of those that had both."}, "notes": ["In the calculated order, spins are opposed in all of the Mn–Mn pairs at 4.48 Å and in none at 6.12 Å. The real crystal's pattern can be another.", "With so heavy an element, second variation can be a third off a self-consistent result.", "The anisotropy is for 0 K, and includes the dipolar energy. We haven't tested the orbital moments against measurements.", "The remaining notes are on the crystal's structure and ground state.", "Without a U, the gap in r²SCAN+rVV10 of a compound with moments on an open d shell can be several times too narrow.", "r²SCAN+rVV10 can choose the wrong magnetic order, or give one to a crystal that really has none."], "caution": "Some of these results are doubtful; see the notes after them.", "structure": {"cell": {"a": 4.476, "b": 15.474, "c": 11.976}, "sites": [["Cs", "4c", 0, 0.2606, 0.25], ["Mn", "4c", 0, 0.5409, 0.25], ["Ac", "4a", 0, 0, 0], ["Se", "4c", 0, 0.9491, 0.25], ["Se", "8f", 0, 0.3738, 0.573]], "relaxed_in": "r²SCAN+rVV10", "starting_structure": "a guess, made by putting other elements into another crystal's structure, and relaxing or resizing it with learned potentials"}, "values": {"anisotropy_constant_MJ_per_m3": 0.087, "anisotropy_energy_meV_per_magnetic_atom": 0.11, "easy_axis": "[0.06 1 0]", "hard_axis": "c", "direction_is_clear_of_the_known_error": false, "orbital_moments_μB": {"spins along [0.06 1 0]": {"Mn": 0.02}, "spins along [1 0 0]": {"Mn": 0.018}}}, "ground_state": {"method": "r²SCAN+rVV10", "program": "dft", "energy_above_hull_meV_per_atom": 44, "magnetic_order": "antiferromagnetic"}, "notes_on_the_results": {"notes": ["Spin–orbit coupling is added to the collinear state by second variation. In r²SCAN the spin moments within atomic spheres are Mn ±4.21 μB. Without spin–orbit coupling, and on a rough k-mesh, the gap is about 2.2 eV.", "The easiest direction comes out as [0.06 1 0]. Spins along [1 0 0] cost 0.112 meV per magnetic atom more, and along c, the hardest, 0.242. The barrier between the first two is K = 0.087 MJ/m³. In our tests on insulators semilocal functionals have missed by as much as this K, so which direction is easiest is in some doubt. The order has less symmetry than the crystal, and this is for the domain whose spins are reversed by the shortest step along [1 −1 0] and kept by that along [110].", "In meV per magnetic atom, the energy along [1 0 0] less that along [0.06 1 0] is made of +0.073 from spin–orbit coupling in second variation and +0.039 from the dipolar fields between the atoms (without a sample's shape). Half the change in each element's spin–orbit energy is Cs +0.002, Mn +0.019, Ac +0.009, Se +0.041. That splits what two elements cause together equally between them, and would add up to the first part if second order were exact.", "Orbital moments are means over a site's atoms, projected on orthogonalised (Löwdin) atomic orbitals, in second variation, and positive where parallel to the atom's spin.", "The dipolar part is summed over the spin density of the run without spin–orbit coupling. It leaves out each atom's field on itself, taking an atom to be all the points that lie nearest to it. With touching spheres as the atoms, it would be +0.041 meV per magnetic atom, in place of +0.039.", "In its projected form, r²SCAN sees the spin density only along the direction that is being tested, so a tilt of the spins away from that direction has no exchange field.", "The finest k-mesh has 96 points, with a smearing of 0.05 eV. The directions are compared by their free energies at that smearing. The PAW data and the cutoff, of 528 eV, are the defaults of the DFT code."]}, "run_times": {"this_property": ["r²SCAN single point (24 atoms, 12 k-points, spin-polarised): 12 s on 16 vCPUs (Intel Xeon).", "NumPy and SciPy, dipolar sum over the spin density: 10 s on 16 vCPUs (Intel Xeon).", "r²SCAN single point with force-theorem magnetic anisotropy, continued from the converged state, 2 runs (24 atoms, 12 k-points, spin-polarised): 50 s and 2.4 min (96-point k-mesh for the non-self-consistent bands) on 16 vCPUs (Intel Xeon).", "Together these used 57 vCPU-minutes."]}}